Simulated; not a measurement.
{"formula": "Si2BAs", "space_group": "I-42d", "property": "electronic permittivity and Born charges", "method": {"name": "HSE06 perturbation theory, with the ions held, on the structure from r²SCAN", "program": "dft", "known_error": "In our tests of HSE06 on 19 crystals without moments, the electronic permittivity was typically 2% from the measured one, and at worst 35% too low."}, "notes": ["The structure's stability wasn't tested in HSE06."], "caution": "Some of these results are doubtful; see the notes after them.", "structure": {"cell": {"a": 5.085, "c": 10.043}, "sites": [["Si", "8d", 0.188, 0.25, 0.125], ["B", "4a", 0, 0, 0], ["As", "4b", 0, 0, 0.5]], "relaxed_in": "r²SCAN", "starting_structure": "a calculated one from the Alexandria database"}, "values": {"electronic_permittivity": null, "refractive_index": null, "principal_refractive_indices": null, "birefringence": null, "reflectance_below_the_gap": null, "electronic_polarisability_Å3_per_formula_unit": null, "electronic_permittivity_tensor": null, "born_charges_e": null}, "ground_state": {"method": "r²SCAN", "program": "dft", "energy_above_hull_meV_per_atom": 20, "magnetic_order": "none"}, "notes_on_the_results": {"notes": ["The numbers that follow are only as calculated, and are too unsure to count as results. The response to a field didn't converge with the k-points of our usual mesh, nor with those of a finer one.", "Electronic permittivity ε∞, with the ions held: 10.81 in the plane of a and b and 9.99 along c, with a mean of 10.54. Well below the gap and above the vibrations, the mean gives a refractive index of 3.246, and the birefringence is 0.127, with the lower index for a field along c.", "Born charges in e, as means over directions: Si +1.77 (principal values +1.43, +1.82 and +2.05), B −2.31, As −1.22 (principal values −1.35, −1.35 and −0.96).", "Where the gap without exact exchange is narrow or closed, as it is here, HSE06's electronic permittivity can be far off.", "The remaining notes are on the crystal's structure and ground state.", "In r²SCAN, a gap as narrow as this crystal's is often half the real one, or less."]}, "run_times": {"this_property": ["HSE06 single point (8 atoms, 75 k-points): 11 s on 16 vCPUs (AMD EPYC).", "HSE06 DFPT permittivity and Born charges with their ground state (8 atoms, 75 k-points): 5.7 min on 16 vCPUs (AMD EPYC).", "HSE06 DFPT permittivity and Born charges with their ground state (8 atoms, 245 k-points): 14 min on 32 vCPUs (AMD EPYC).", "Together these used 9.2 vCPU-hours."]}}